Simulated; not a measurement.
{"formula": "C14H12N2O5", "space_group": "P-1", "property": "relaxed structure and formation energy", "method": {"name": "r²SCAN+rVV10", "program": "dft", "known_error": "On molecular and organic crystals with hydrogen in our tests, none with a Hubbard U, it put 14 formation energies 0.1 eV per atom below their measured enthalpies, and made volumes 5% too small, on average. Its competing phases and elements may have used any of our builds. Put on one zero, their energies agreed within 0.13 meV per atom in nine of ten, but about one magnetic run in fifty ended in another state."}, "notes": ["The hull is built from a list of measured and predicted phases of these elements, in the same method. Most of those were relaxed by a learned potential and then loosely by DFT, which in a few left the potential's cell as it was.", "The formation energy leaves out zero-point energy, which matters with so much hydrogen, and in our tests those of compounds rich in N–H bonds lay 0.06 to 0.19 eV per atom below their measured enthalpies.", "The cohesive energy is relative to free atoms, and not to free molecules.", "An organic compound can lie far above the hull and still keep, since its bonds change only over high barriers.", "The groups are judged by their atoms' distances, and leave out bonds to metals.", "A label such as C1 counts that element's sites, in the structure's order.", "The formation energy is relative to graphite, H₂ molecules, O₂ molecules and N₂ molecules.", "Our list of phases has no other structure of this formula, so none was compared.", "In a crystal of molecules, the gap in r²SCAN+rVV10 was typically 35 to 45% narrower than by G₀W₀ in our tests."], "structure": {"cell": {"a": 5.243, "b": 9.255, "c": 13.449, "alpha": 74.46, "beta": 87.19, "gamma": 76.72}, "sites": [["C", "2i", 0.0023, 0.3448, 0.378], ["C", "2i", 0.1086, 0.777, 0.5496], ["C", "2i", 0.1183, 0.0825, 0.8218], ["C", "2i", 0.2757, 0.6024, 0.1253], ["C", "2i", 0.2914, 0.8489, 0.5654], ["C", "2i", 0.3008, 0.651, 0.0202], ["C", "2i", 0.2852, 0.1896, 0.7832], ["C", "2i", 0.323, 0.2429, 0.6778], ["C", "2i", 0.3931, 0.1984, 0.961], ["C", "2i", 0.4165, 0.6551, 0.1893], ["C", "2i", 0.4171, 0.2421, 0.8525], ["C", "2i", 0.4387, 0.8314, 0.6607], ["C", "2i", 0.4695, 0.7492, 0.977], ["C", "2i", 0.4835, 0.3444, 0.6422], ["H", "2i", 0.0273, 0.8109, 0.472], ["H", "2i", 0.0959, 0.0374, 0.9043], ["H", "2i", 0.1518, 0.5243, 0.1611], ["H", "2i", 0.1927, 0.6125, 0.9694], ["H", "2i", 0.2308, 0.2049, 0.6227], ["H", "2i", 0.245, 0.0795, 0.2507], ["H", "2i", 0.2486, 0.6724, 0.7343], ["H", "2i", 0.2803, 0.5255, 0.3283], ["H", "2i", 0.2648, 0.1237, 0.9971], ["H", "2i", 0.3427, 0.9342, 0.4995], ["H", "2i", 0.4916, 0.7817, 0.8941], ["H", "2i", 0.5145, 0.3885, 0.5606], ["O", "2i", 0.072, 0.6072, 0.7165], ["O", "2i", 0.149, 0.0613, 0.1932], ["O", "2i", 0.1667, 0.396, 0.4147], ["O", "2i", 0.406, 0.7313, 0.745], ["O", "2i", 0.4054, 0.0838, 0.3447], ["N", "2i", 0.0046, 0.9603, 0.242], ["N", "2i", 0.3917, 0.6078, 0.2936]], "relaxed_in": "r²SCAN+rVV10", "before_relaxation": {"source": "a measured one from the Crystallography Open Database", "space_group": "P-1", "cell": {"a": 5.396, "b": 9.416, "c": 13.639, "alpha": 75.67, "beta": 89.39, "gamma": 80.45}, "sites": [["C", "2i", 0.0075, 0.3503, 0.3799], ["C", "2i", 0.104, 0.7696, 0.5502], ["C", "2i", 0.1196, 0.0861, 0.8248], ["C", "2i", 0.2671, 0.5963, 0.1234], ["C", "2i", 0.2819, 0.8425, 0.5657], ["C", "2i", 0.2848, 0.6431, 0.0212], ["C", "2i", 0.2867, 0.1926, 0.7875], ["C", "2i", 0.3193, 0.243, 0.6846], ["C", "2i", 0.4118, 0.2043, 0.9621], ["C", "2i", 0.4122, 0.6518, 0.1862], ["C", "2i", 0.4257, 0.2463, 0.8552], ["C", "2i", 0.4306, 0.8322, 0.6591], ["C", "2i", 0.4471, 0.7413, 0.9779], ["C", "2i", 0.4746, 0.3431, 0.6487], ["H", "2i", 0.0361, 0.7977, 0.4845], ["H", "2i", 0.1093, 0.0465, 0.894], ["H", "2i", 0.1616, 0.5292, 0.1513], ["H", "2i", 0.1867, 0.6091, 0.9792], ["H", "2i", 0.2337, 0.2078, 0.6392], ["H", "2i", 0.2382, 0.078, 0.2322], ["H", "2i", 0.2845, 0.6925, 0.7321], ["H", "2i", 0.2983, 0.5432, 0.3146], ["H", "2i", 0.3051, 0.1388, 0.9917], ["H", "2i", 0.3212, 0.9118, 0.5088], ["H", "2i", 0.4589, 0.7696, 0.9079], ["H", "2i", 0.4896, 0.3767, 0.5791], ["O", "2i", 0.0732, 0.6025, 0.7117], ["O", "2i", 0.1587, 0.0542, 0.1897], ["O", "2i", 0.1756, 0.3998, 0.4152], ["O", "2i", 0.4004, 0.7349, 0.7408], ["O", "2i", 0.4187, 0.0825, 0.3456], ["N", "2i", 0.0119, 0.9525, 0.2375], ["N", "2i", 0.3953, 0.606, 0.2896]]}}, "values": {"formation_energy_eV_per_atom": -0.271, "energy_above_hull_meV_per_atom": 266, "cohesive_energy_eV_per_atom": 5.11, "band_gap_eV": 2.43, "gap_is_direct": true, "least_direct_gap_eV": 2.43, "density_g_per_cm3": 1.56, "volume_Å3_per_atom": 9.27, "magnetic_order": "none", "covalent_groups_of_non_metals_per_formula_unit": {"C4H3O4": 1, "C10H9N2O": 1}, "dimensions_of_bonding": 0, "is_polar": false, "nearest_neighbours_Å": {"H–O": 1.01, "H–N": 1.06, "C–H": 1.08, "C–O": 1.24, "C–N": 1.29, "C–C": 1.34}, "neighbours": {"C1 and C12": "2 O at 1.24 to 1.29 Å (122 to 123° apart) and 1 C at 1.48 to 1.49 Å", "C2, C4, C5, C6, C8, C9 and C13": "1 H at 1.08 to 1.09 Å and 2 C at 1.34 to 1.49 Å (C–C–C 119 to 130°)", "C3 and C14": "1 H at 1.08 to 1.09 Å, 1 N at 1.29 to 1.33 Å and 1 C at 1.38 to 1.45 Å (N–C–C 120 to 122°)", "C7 and C11": "3 C at 1.39 to 1.45 Å", "C10": "1 N at 1.36 Å and 2 C at 1.41 and 1.42 Å", "H1, H2, H3, H4, H5, H9, H10, H11 and H12": "1 C at 1.08 to 1.09 Å", "H6": "1 O at 1.01 Å, facing 1 O at 1.57 Å (O–H···O 172°)", "H7": "2 O at 1.12 and 1.28 Å (177° apart)", "H8": "1 N at 1.06 Å, facing 1 O at 1.63 Å (N–H···O 161°)", "O1": "1 C at 1.28 Å and 1 H at 1.28 Å", "O2": "1 H at 1.01 Å and 1 N at 1.35 Å", "O3 and O5": "1 C at 1.24 to 1.25 Å", "O4": "1 H at 1.12 Å and 1 C at 1.29 Å", "N1": "1 C at 1.29 Å and 1 O at 1.35 Å (C–N–O 112°)", "N2": "1 H at 1.06 Å and 2 C at 1.33 and 1.36 Å (C–N–C 122°)"}, "lowest_mixture_of_other_formulas": [{"formula": "(NH4)2CO3·H2O", "space_group": "Pnma", "share_of_atoms": 0.515, "formation_energy_eV_per_atom": -0.855, "structure_is_from": "OQMD"}, {"formula": "C", "share_of_atoms": 0.394}, {"formula": "H2O", "space_group": "R-3", "share_of_atoms": 0.091, "formation_energy_eV_per_atom": -1.067, "structure_is_from": "the Materials Project"}], "energy_above_that_mixture_meV_per_atom": 266}, "measured": ["Measured at an unlisted temperature: a = 5.396 Å, b = 9.416 Å, c = 13.639 Å, α = 75.67°, β = 89.39° and γ = 80.45° (Tarai and Baruah, CrystEngComm, 2016; COD 7223347). The relaxed volume is 7.5% smaller. In the measured cell, the relaxed fractional coordinates put every atom but H within 0.16 Å of its measured place, and every H within 0.30 Å. A measured place of H is often rough, above all where it was found with X-rays, which hardly see H and put it too near the atom that it is bonded to."], "notes_on_the_results": {"notes": ["DFT reaches this structure both by itself and after a learned potential has taken the relaxation's first steps. No distortion of lower symmetry was looked for, except any that an order of spins or orbitals brings, so the crystal may be unstable against one.", "Its volume ends 8% smaller than in the measured structure from which it began. The calculation leaves out thermal and zero-point expansion.", "The strongest bonds, judged by their lengths, form separate C₁₀H₉ON₂ and C₄H₃O₄ groups, and the shortest contact between those is H–O at 1.57 Å. Between atoms other than H it is O–O at 2.57 Å.", "No moments survive from a start with parallel spins.", "The band gap is direct, at the zone-boundary point k = (0.5, 0.5, 0). Here k is in the reciprocal axes of the conventional cell."]}, "run_times": {"relaxation_and_ground_state": ["The learned potential PET-MAD, first guess at the structure, which DFT may not use (66 atoms): 45 s on 4 vCPUs (AMD EPYC).", "r²SCAN+rVV10 single point, 2 runs (66 atoms, 24 k-points, spin-polarised): 13 to 37 s each on 16 vCPUs.", "r²SCAN+rVV10 relaxation, 5 runs (66 atoms): from 17 s (12 k-points, 8 steps) to 42 s (12 k-points, 11 steps) on 16 vCPUs, summing to 2.4 min.", "r²SCAN+rVV10 single point with band energies, 2 runs (66 atoms, 24 k-points): 18 s (bands at 53 k-points) and 18 s (bands at 28 k-points) on 16 vCPUs (AMD EPYC).", "Together these used 64 vCPU-minutes."]}}